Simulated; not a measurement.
{"formula": "La2NiMnO6", "space_group": "R-3", "property": "electric field gradients and quadrupole couplings", "method": {"name": "r²SCAN+U (U = 2.4 eV on Ni and 1.7 eV on Mn)", "program": "our DFT code", "known_error": "In our tests on 74 crystals, none a known magnet or with a U, 83 quadrupole couplings lay typically 10% from the measured ones, but small ones can be far off, and in four salts with nearly degenerate d orbitals Fe's Mössbauer splittings were mostly 1.6 to 3 times too large."}, "notes": ["The gradients are for atoms at rest. Vzz is the tensor's principal value of largest size. A coupling is the size of eQVzz/h, for the isotope's tabulated quadrupole moment Q (Stone, IAEA, INDC(NDS)-0833, 2021).", "The gradient at Ni is less sure than the known error says. In our repeats of gradients over 0.3 × 10²¹ V/m² that passed our other checks, our DFT code's and VASP's sizes differed by over a quarter at 17 of 48 sites of Ni and 12 of 44 of Ir, against 4% of all others.", "The gradients are those of the magnetic state, whose order, uneven filling of the orbitals or slight distortion can give a site a gradient or an asymmetry that the structure's symmetry forbids. Where it makes a site's atoms differ, the largest is given. An NQR line leaves out the hyperfine field of that order, which would split it.", "The remaining notes are on the crystal's structure and ground state.", "In our tests on oxides, the gap in r²SCAN with a U missed measured ones by 0.5 eV on average, and was about as often too wide as too narrow.", "r²SCAN+U can choose the wrong magnetic order, or give one to a crystal that really has none."], "structure": {"cell": {"a": 5.521, "c": 13.228}, "sites": [["La", "6c", 0, 0, 0.2501], ["Ni", "3a", 0, 0, 0], ["Mn", "3b", 0, 0, 0.5], ["O", "18f", 0.0127, 0.4462, 0.2483]], "relaxed_in": "r²SCAN+U (U = 2.4 eV on Ni and 1.7 eV on Mn)", "starting_structure": "a calculated one from the Open Quantum Materials Database"}, "values": {"sites": {"La": {"Vzz_1e21_V_per_m2": 7.39, "asymmetry": 0.0, "isotope": "139La", "quadrupole_coupling_size_MHz": 36.8, "highest_NQR_line_MHz": 7.89}, "Ni": {"Vzz_1e21_V_per_m2": -0.091, "asymmetry": 0.0, "isotope": "61Ni", "quadrupole_coupling_size_MHz": 0.357, "highest_NQR_line_MHz": 0.179}, "Mn": {"Vzz_1e21_V_per_m2": 0.28, "asymmetry": 0.0, "Vzz_axis": "along c", "isotope": "55Mn", "quadrupole_coupling_size_MHz": 2.24, "highest_NQR_line_MHz": 0.673}, "O": {"Vzz_1e21_V_per_m2": 7.19, "asymmetry": 0.13, "isotope": "17O", "quadrupole_coupling_size_MHz": 4.45, "highest_NQR_line_MHz": 1.33}}}, "ground_state": {"method": "r²SCAN+U", "program": "our DFT code", "energy_above_hull_meV_per_atom": 0, "magnetic_order": "ferromagnetic"}, "notes_on_the_results": {"notes": ["By Löwdin's projections, Mn's d orbitals hold 5.00 electrons, and dxy + dx²−y² − (dxz + dyz)/2 − dz² is −0.01, with z along the axis of Vzz. These counts move charge from anions to cations, so they compare only between sites with like neighbours, and to about 0.03 electron. A positive imbalance makes Vzz more positive, but uneven p orbitals, which aren't counted, often outweigh it."]}, "run_times": {"this_property": ["Our DFT code, r²SCAN+U single point with electric field gradients (10 atoms, 8×8×8 k-mesh, spin-polarised): 14 s on 16 vCPUs (AMD EPYC).", "Our DFT code, r²SCAN+U single point (10 atoms, 8×8×8 k-mesh, spin-polarised): 31 s on 16 vCPUs (AMD EPYC).", "Together these used 12 vCPU-minutes."]}}